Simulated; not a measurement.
{"formula": "C4H12Cu2F4N2O4", "space_group": "C2/c", "property": "magnetic ground state among collinear orders", "method": {"name": "r²SCAN+rVV10", "program": "dft", "known_error": "On insulators without a U in our tests, it told rightly whether a magnet has a net moment or is an antiferromagnet in 124 of 135, missed measured ordered moments by 0.4 μB on average, and gave an order to 9 of 22 that really have none. Its competing phases and elements may have used any of our builds. Put on one zero, their energies agreed within 0.13 meV per atom in nine of ten, but about one magnetic run in fifty ended in another state."}, "notes": ["The moments are spins alone, and a site's is that within a sphere whose radius is about 0.4 of its atom's shortest bond.", "A label such as F1 counts that element's sites, in the structure's order.", "r²SCAN binds monovalent Cu in oxides too weakly against divalent Cu and the metal, by about 0.1 eV for each Cu atom in our test against measurement. So it makes Cu₂O unstable against CuO and Cu, though the real one is stable.", "Without a U, the gap in r²SCAN+rVV10 of a compound with moments on an open d shell can be several times too narrow."], "caution": "Some of these results are doubtful; see the notes after them.", "structure": {"cell": {"a": 20.537, "b": 7.503, "c": 6.484, "beta": 95.35}, "sites": [["N", "8f", 0.1848, 0.248, 0.42], ["H", "8f", 0.0408, 0.148, 0.5637], ["H", "8f", 0.0446, 0.3584, 0.5661], ["H", "8f", 0.1046, 0.1457, 0.8899], ["H", "8f", 0.1083, 0.3542, 0.8919], ["H", "8f", 0.1725, 0.0439, 0.6273], ["H", "8f", 0.2089, 0.4522, 0.228], ["Cu", "8f", 0.0804, 0.2506, 0.2339], ["C", "8f", 0.2073, 0.1359, 0.5702], ["C", "8f", 0.2275, 0.3617, 0.3501], ["O", "8f", 0.03, 0.255, 0.4777], ["O", "8f", 0.1223, 0.2475, 0.975], ["F", "8f", 0.0738, 0.0032, 0.7276], ["F", "8f", 0.0804, 0.4956, 0.7254]], "relaxed_in": "r²SCAN+rVV10", "starting_structure": "a measured one, of the deuterated compound, from the Crystallography Open Database"}, "values": {"magnetic_order": "antiferromagnetic", "kind_of_order_is_decided_in_this_method": true, "net_moment_μB_per_formula_unit": 0.0, "site_moments_μB": {"Cu": [0.75, -0.75], "F1": [0.05, -0.05], "F2": [0.06, -0.06]}, "list_of_orders": [{"order": "spins opposed in all of the Cu–Cu pairs at 3.33 Å, all at 4.96 Å and all at 7.48 Å", "energy_meV_per_magnetic_atom": -1.8}, {"order": "the ground state's order (spins opposed in all of the Cu–Cu pairs at 3.33 Å, all at 4.96 Å and none at 7.48 Å)", "energy_meV_per_magnetic_atom": -1.8}, {"order": "spins opposed in none of the Cu–Cu pairs at 3.33 Å, all at 4.96 Å and all at 7.48 Å", "energy_meV_per_magnetic_atom": -1.8}, {"order": "spins opposed in none of the Cu–Cu pairs at 3.33 Å, all at 4.96 Å and none at 7.48 Å", "energy_meV_per_magnetic_atom": -1.8}, {"order": "parallel spins", "energy_meV_per_magnetic_atom": 0}]}, "ground_state": {"method": "r²SCAN+rVV10", "program": "dft", "energy_above_hull_meV_per_atom": 156}, "notes_on_the_results": {"notes": ["By their coarse meshes of k-points, the list's energies can be several meV off.", "Some of its opposed spins lie within one molecule or ion, so they may only be paired there, with no long-range order.", "Its volume ends 8% smaller than in the measured structure from which it began. The calculation leaves out thermal and zero-point expansion.", "Spins are opposed in all of the Cu–Cu pairs at 3.33 Å. The spins form (110) layers 1.1 to 2.4 Å apart, two up and two down.", "This is the lowest state found from 19 collinear starts. The list's distances and energies, per Cu, are from rougher runs with fewer k-points, on the structure relaxed from parallel spins. With the full k-points, and relaxed only where that promised a gain, this state lies 1.8 meV per Cu below parallel spins. Relaxing this order promised next to no gain, so its structure is the one to which the parallel start relaxed. The list leaves out further states, from −0.9 up."]}}